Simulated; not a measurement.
{"material": "amorphous Zr₈₆Ba₁₄ oxide", "family": "optical oxide films and glasses", "design": {"base": "Zr", "second": "Ba", "second_percent": 14, "third": null, "third_percent": 0, "fourth": null, "fourth_percent": 0}, "nominal_atomic_percent": {"Ba": 4.9, "O": 65.03, "Zr": 30.07}, "method": "One cell of this glass, which learned potentials quenched from the melt and DFT then relaxed. One cell's values scatter about the glass's. Springs kept the hot anions from pairing. So fast a quench leaves more disorder than a real glass has, and the composition may really crystallise or unmix. VASP then calculated the cells in r²SCAN+rVV10 at one k-point, without spin. A cell counts as relaxed if no force is over 0.15 eV/Å. A learned potential proposes how the ions follow a strain or a field, and directions in which it slides are pinned. That can leave one cell's modulus a fifth too high. The moduli are Voigt's averages, an upper bound. Neighbours are counted within 1.32 times the cation's usual distance to its three nearest anions, and their means are over the cations. The mean bond length averages each kind of bond's median. The formation energy is from the elements' crystals and molecules, whose runs had their own cutoff and k-meshes, with no correction. The electrons' responses are plain r²SCAN's. The spectrum is of independent electrons on a finer mesh, with the empty bands raised by HSE06's shift. Tauc's line is fitted where α is 30,000 to 200,000 per cm, and no gap is given where it ends well below the cells' lowest transitions. The index is at 633 nm, from ε∞ in a finite field, with that spectrum's dispersion.", "check_against_measurements": {"summary": "Against measurements on dense films and bulk glasses of oxides and oxynitrides, this method's mean error, and its root-mean-square error in a change, were: density 1% low and 5% (45 cases); Young's modulus 18% low and 21% (29 cases); index 1% high and 3% (34 cases); dielectric constant κ 3% low and 37% (76 cases); Tauc gap 13% low and 23% (31 cases, and 1 with no value). Over amorphous materials of all sorts, they were 1% high and 2% for 50 bond lengths, and 1% high and 13% for 53 coordination numbers. No formation energy or thermal conductivity was compared.", "properties": {"density": {"bar": "met", "least_change_taken_as_resolved": "12%"}, "Young's modulus": {"bar": "missed, with an error in a change of 21% (23% among films), against a bar of 11% and 64% for predicting no change", "least_change_taken_as_resolved": "26%"}, "refractive index": {"bar": "missed, with an error in a change of 4.1% among films, against a bar of 3.5% and 19% for predicting no change", "least_change_taken_as_resolved": "7%"}, "dielectric constant κ": {"bar": "missed, with an error in a change of 37% (45% among films), against a bar of 15% and 90% for predicting no change", "least_change_taken_as_resolved": "57%"}, "Tauc gap": {"bar": "missed, with an error in a change of 23%, against a bar of 9% and 39% for predicting no change", "least_change_taken_as_resolved": "26%"}, "mean bond length": {"bar": "missed, with an error in a change of 2.7% among films, against a bar of 2% and 22% for predicting no change", "least_change_taken_as_resolved": "4%"}, "mean coordination number": {"bar": "missed, with an error in a change of 13% (15% among films), against a bar of 10% and 69% for predicting no change", "least_change_taken_as_resolved": "17%"}}}, "known_limit": "In the comparison with measurements, five of nine films with much La or Zr had a calculated κ of 1.6 to 1.8 times the measured one, though two of LaLuO₃ had a third too little. So a rise in κ that comes from adding either may not be real.", "atoms_in_the_cell": {"Ba": 5, "O": 65, "Zr": 30}, "density_g_per_cm3": 5.385, "youngs_modulus_gpa": 94.778, "mean_coordination": 6.571, "mean_bond_length_angstrom": 2.234, "formation_energy_ev_per_atom": -3.597, "static_dielectric_constant": 20.337, "refractive_index": 2.107, "tauc_gap_ev": 5.037, "bulk_modulus_gpa": 101.571, "shear_modulus_gpa": 35.247, "electronic_dielectric_constant": 4.294, "hse06_gap_between_levels_at_gamma_ev": 4.947, "failures": [], "structure_from_the_learned_potential": {"cubic_cell_side_angstrom": 11.137, "positions_angstrom": {"Ba": [[8.103, 8.725, 5.703], [6.29, 9.193, 1.435], [3.253, 8.395, 9.58], [4.149, 8.998, 6.038], [9.185, 2.057, 2.593]], "O": [[4.131, 5.945, 9.882], [0.504, 3.531, 1.813], [10.764, 11.044, 3.543], [3.658, 7.458, 1.313], [3.317, 3.856, 7.544], [9.716, 2.759, 5.522], [10.228, 6.11, 10.737], [10.374, 7.197, 8.36], [3.356, 6.609, 5.143], [2.439, 9.995, 0.409], [3.094, 2.049, 3.165], [7.686, 1.605, 0.348], [2.586, 9.863, 3.409], [2.125, 6.677, 8.114], [6.623, 5.02, 7.195], [0.545, 5.814, 5.542], [4.003, 4.026, 4.991], [7.504, 4.069, 1.782], [5.354, 10.324, 4.26], [1.487, 3.469, 5.112], [4.595, 3.258, 1.152], [8.909, 8.038, 3.318], [0.426, 8.564, 3.159], [6.343, 10.542, 7.088], [9.555, 5.05, 6.963], [8.734, 9.069, 10.24], [10.342, 1.009, 0.442], [10.985, 9.484, 0.739], [7.177, 2.802, 9.27], [10.737, 10.955, 6.354], [5.599, 10.826, 9.661], [2.339, 0.317, 5.662], [4.621, 0.133, 1.354], [2.282, 4.608, 0.028], [4.797, 2.133, 9.872], [10.679, 8.276, 5.433], [7.302, 2.174, 6.585], [1.089, 6.204, 2.877], [9.677, 2.795, 8.121], [0.64, 9.444, 9.285], [5.394, 5.506, 2.568], [5.919, 8.153, 10.052], [8.061, 5.89, 9.526], [5.647, 1.715, 3.742], [6.167, 5.083, 10.9], [8.153, 10.65, 2.218], [8.272, 0.225, 5.207], [0.594, 4.544, 8.493], [6.257, 7.018, 4.748], [1.624, 9.162, 6.702], [1.156, 7.295, 0.247], [8.852, 5.56, 4.58], [9.396, 3.73, 10.665], [7.397, 6.917, 1.468], [2.147, 1.466, 0.11], [4.837, 6.878, 7.43], [9.79, 5.742, 2.079], [3.091, 4.638, 2.54], [6.56, 4.326, 4.55], [10.964, 0.718, 9.08], [8.179, 0.428, 8.582], [1.277, 2.071, 7.26], [4.792, 1.513, 6.682], [7.276, 7.917, 7.9], [2.763, 11.078, 8.998]], "Zr": [[0.611, 7.362, 6.974], [7.292, 5.999, 3.289], [6.122, 1.357, 8.338], [2.971, 2.337, 6.118], [4.243, 5.577, 0.831], [3.906, 0.491, 10.59], [2.256, 5.22, 4.332], [6.345, 0.646, 5.362], [9.22, 1.129, 6.799], [6.346, 3.003, 11.134], [6.157, 6.412, 8.961], [1.193, 11.1, 7.678], [0.412, 5.448, 1.069], [9.749, 4.939, 8.973], [5.154, 5.697, 5.847], [7.146, 9.477, 9.037], [10.45, 6.778, 3.888], [0.685, 11.097, 10.78], [2.578, 4.943, 8.958], [3.971, 0.231, 3.188], [9.772, 9.719, 2.388], [8.02, 4.119, 6.036], [8.267, 5.469, 0.46], [1.928, 8.532, 1.686], [0.822, 10.009, 4.74], [0.085, 3.694, 6.595], [2.322, 2.95, 1.452], [10.519, 8.16, 10.18], [9.166, 1.77, 10.03], [4.978, 3.574, 3.23]]}}, "structure_relaxed_by_dft": {"cubic_cell_side_angstrom": 11.123, "positions_angstrom": {"Ba": [[8.115, 8.735, 5.707], [6.31, 9.232, 1.373], [3.262, 8.389, 9.543], [4.171, 8.955, 6.019], [9.186, 2.065, 2.582]], "O": [[4.125, 5.935, 9.87], [0.507, 3.531, 1.843], [10.754, 11.029, 3.536], [3.644, 7.462, 1.293], [3.305, 3.857, 7.504], [9.713, 2.761, 5.526], [10.186, 6.096, 10.747], [10.368, 7.16, 8.381], [3.364, 6.595, 5.127], [2.451, 9.984, 0.381], [3.103, 2.059, 3.19], [7.663, 1.556, 0.336], [2.586, 9.852, 3.373], [2.12, 6.66, 8.104], [6.624, 5.012, 7.196], [0.55, 5.805, 5.537], [4.003, 4.021, 4.971], [7.446, 4.008, 1.753], [5.36, 10.311, 4.256], [1.481, 3.467, 5.086], [4.585, 3.235, 1.141], [8.88, 8.017, 3.32], [0.412, 8.545, 3.155], [6.31, 10.527, 7.091], [9.56, 5.049, 6.964], [8.714, 9.061, 10.259], [10.35, 1.008, 0.435], [10.995, 9.486, 0.741], [7.184, 2.794, 9.266], [10.72, 10.924, 6.335], [5.576, 10.806, 9.657], [2.334, 0.312, 5.625], [4.618, 0.139, 1.356], [2.267, 4.602, 0.036], [4.788, 2.14, 9.827], [10.663, 8.261, 5.435], [7.3, 2.175, 6.59], [1.083, 6.191, 2.865], [9.647, 2.807, 8.124], [0.619, 9.433, 9.248], [5.4, 5.516, 2.562], [5.91, 8.144, 10.037], [8.052, 5.878, 9.53], [5.668, 1.716, 3.724], [6.154, 5.075, 10.881], [8.151, 10.657, 2.255], [8.265, 0.222, 5.234], [0.596, 4.52, 8.499], [6.235, 7.042, 4.772], [1.64, 9.146, 6.685], [1.13, 7.286, 0.238], [8.838, 5.577, 4.603], [9.379, 3.712, 10.688], [7.367, 6.921, 1.47], [2.136, 1.472, 0.119], [4.819, 6.855, 7.429], [9.754, 5.717, 2.096], [3.112, 4.641, 2.522], [6.56, 4.346, 4.548], [10.924, 0.713, 9.037], [8.165, 0.41, 8.565], [1.27, 2.059, 7.229], [4.791, 1.522, 6.649], [7.277, 7.912, 7.889], [2.715, 11.086, 9.012]], "Zr": [[0.603, 7.355, 6.981], [7.275, 6.057, 3.321], [6.107, 1.366, 8.319], [2.966, 2.336, 6.076], [4.242, 5.582, 0.834], [3.903, 0.506, 10.583], [2.258, 5.213, 4.311], [6.341, 0.654, 5.354], [9.232, 1.125, 6.813], [6.348, 2.995, 0.007], [6.155, 6.4, 8.954], [1.19, 11.08, 7.65], [0.402, 5.434, 1.059], [9.732, 4.915, 8.979], [5.141, 5.665, 5.858], [7.137, 9.48, 9.019], [10.438, 6.755, 3.888], [0.7, 11.089, 10.733], [2.579, 4.922, 8.953], [3.98, 0.235, 3.19], [9.762, 9.703, 2.389], [8.025, 4.115, 6.033], [8.235, 5.458, 0.48], [1.925, 8.54, 1.675], [0.833, 9.988, 4.726], [0.097, 3.703, 6.585], [2.32, 2.943, 1.466], [10.502, 8.144, 10.185], [9.152, 1.757, 10.027], [5.006, 3.576, 3.21]]}}, "run_times": ["melt and quench on the learned potential PET-MAD-S 1.6 (with VASP's single points, to correct its pressure), 6 runs (100 atoms): 6,893 to 9,572 s each on 4 vCPUs (AMD EPYC).", "r²SCAN+rVV10 relaxation in VASP, 6 runs (100 atoms): 499 to 1,782 s each on 16 vCPUs (AMD EPYC, Intel Xeon).", "r²SCAN response to a field in VASP, 4 runs (100 atoms): 2,484 to 2,811 s each on 16 vCPUs (AMD EPYC).", "r²SCAN+rVV10 force constants in VASP, 4 runs (100 atoms): 544 to 877 s each on 16 vCPUs (AMD EPYC, Intel Xeon).", "r²SCAN+rVV10 elastic constants in VASP, 6 runs (100 atoms): 800 to 1,461 s each on 16 vCPUs (AMD EPYC, Intel Xeon).", "HSE06 levels in VASP, 4 runs (100 atoms): 276 to 502 s each on 16 vCPUs (AMD EPYC, Intel Xeon).", "r²SCAN optical spectrum in VASP, 4 runs (100 atoms): 848 to 1,256 s each on 16 vCPUs (AMD EPYC)."]}